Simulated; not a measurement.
{"formula": "WNi9Ge2", "space_group": "P4/mmm", "property": "plasma frequency and Fermi velocity", "method": {"name": "r²SCAN", "program": "The DFT code and BoltzTraP2 26.3.1", "known_error": "In our tests on 28 metals, its plasma frequencies missed the measured ones by 13% in the median and were mostly too high, most of all in the magnets Fe and FeSn, at 1.7 and 2.6 times the measured."}, "notes": ["BoltzTraP2 interpolated the bands from 945 irreducible k-points. The sums over the Fermi surface are at 300 K, without spin–orbit coupling. The plasma frequency is Drude's, unscreened. All electrons are taken to have one mean free path λ, which isn't calculated. Correlations that make electrons heavier are left out."], "values": {"plasma_frequency_eV": 2.66, "rms_fermi_velocity_1e5_m_per_s": 1.94, "resistivity_times_mean_free_path_1e-16_ohm_m2": 15.1, "lowest_plasma_frequency_eV": 1.71, "highest_plasma_frequency_eV": 3.03, "resistivity_times_mean_free_path_along_best_axis_1e-16_ohm_m2": 11.9, "resistivity_times_mean_free_path_along_worst_axis_1e-16_ohm_m2": 31.7}, "structure": {"cell": {"a": 3.558, "c": 10.671}, "sites": [["W", "1a", 0, 0, 0], ["Ni", "1c", 0.5, 0.5, 0], ["Ni", "2e", 0, 0.5, 0.5], ["Ni", "2h", 0.5, 0.5, 0.3331], ["Ni", "4i", 0, 0.5, 0.1669], ["Ge", "2g", 0, 0, 0.3395]], "relaxed_in": "r²SCAN", "starting_structure": "a calculated one from the Alexandria database"}, "ground_state": {"method": "r²SCAN", "program": "dft", "energy_above_hull_meV_per_atom": 37, "magnetic_order": "none"}, "notes_on_the_results": {"notes": ["The plasma frequency is 3.03 eV in the ab plane and 1.71 along c, with a root mean square of 2.66. On their own k-mesh, these sums have 0.81 states per eV and atom at the Fermi level.", "The resistivity times λ is 11.9 × 10⁻¹⁶ Ω m² in the ab plane and 31.7 along c, with a harmonic mean of 15.1."]}, "run_times": {"this_property": ["r²SCAN single point with band energies (12 atoms, 324 k-points, bands at 60 k-points): 14 s on 4 vCPUs (AMD EPYC).", "r²SCAN single point with band energies, 7 runs (12 atoms, 324 k-points): from 9 s (bands at 162 k-points) to 19 s (bands at 320 k-points) on 16 vCPUs, summing to 1.8 min.", "BoltzTraP2, band interpolation and Boltzmann transport, 4 runs (12 atoms, 9 bands): from 4 s (60 irreducible k-points) to 8 s (945 irreducible k-points) on 4 vCPUs (Intel Xeon), summing to 21 s.", "Together these used 31 vCPU-minutes."]}}